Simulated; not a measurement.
{"formula": "CaRhIn", "space_group": "Pnma", "property": "surface energy and work function", "of": {"face": "(1 0 1)", "termination": "CaRh, with Ca at 0.26 Å beneath it as cut"}, "method": {"name": "r²SCAN on a slab", "program": "dft", "known_error": "In our r²SCAN tests, work functions were 0.2 eV too low on average and up to 0.7 (37 faces of 16 crystals), and five elements' mean surface energies within 21% of measurement; compounds' are untested."}, "notes": ["The surface stress is rough: in our test on one face of a metal, it went from 0.8 to 1.9 N/m with the mesh and the thickness.", "The cut breaks 12.5 Ca–In (3.34 to 3.39 Å), 12.5 Ca–Rh (3.09 to 3.13 Å), 8.4 Ca–Ca (3.65 Å) and 4.2 Rh–In (2.73 Å) bonds per nm², for the two new faces together.", "The slab is bare and stoichiometric. A learned potential (PET-OMat) chose its cut and starting positions, from which r²SCAN relaxed it. A reconstruction may have been missed, and no other thickness was tried."], "structure": {"cell": {"a": 7.303, "b": 4.339, "c": 8.254}, "sites": [["Ca", "4c", 0.0246, 0.25, 0.1766], ["Rh", "4c", 0.2786, 0.25, 0.8772], ["In", "4c", 0.1507, 0.25, 0.5669]], "relaxed_in": "r²SCAN", "starting_structure": "a calculated one from the Materials Project", "slab": {"atoms": 24, "thickness_A": 10.9, "surface_cell": {"a": 4.34, "b": 11.02, "gamma": 90.0}}}, "values": {"surface_energy_J_per_m2": 0.93, "work_function_eV": 2.98, "tensile_surface_stress_averaged_over_directions_N_per_m": 0.8, "outer_atoms_move_out_from_slab_middle_A": {"Rh": -0.19, "Ca": 0.01}}, "ground_state": {"method": "r²SCAN", "program": "dft", "energy_above_hull_meV_per_atom": 0, "magnetic_order": "none"}, "run_times": {"this_property": ["The learned potential PET-OMat, first guess at the structure, which DFT may not use (12 atoms): 8 s on 4 vCPUs (Intel Xeon).", "The learned potential PET-OMat, screening and relaxations of candidate slabs, 3 runs (at most 112 atoms): from 33 s (1 face) to 2.4 min (13 faces) on 16 vCPUs, summing to 3.9 min.", "r²SCAN relaxation in a fixed cell, 3 runs (24 atoms, cell with vacuum, 4 steps): from 32 s (36 k-points) to 71 s (45 k-points) on 16 vCPUs (AMD EPYC), summing to 2.3 min.", "r²SCAN single point, 6 runs: from 18 s (12 atoms, 819 k-points) to 62 s (24 atoms, 104 k-points, cell with vacuum) on 16 vCPUs (AMD EPYC), summing to 3.3 min.", "Together these used 2.5 vCPU-hours.", "These runs were for 3 cuts of its faces together."]}}